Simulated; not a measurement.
{"formula": "Ca3In2P4", "space_group": "Pnnm", "property": "large polarons", "method": {"name": "r²SCAN, by Fröhlich's model and Feynman's solution of it, from the band masses, the Born charges and the vibrations at Γ", "program": "dft", "known_error": "In our tests on six simple semiconductors and halides, the electrons' coupling lay within 20% of the value that follows from measurements in five (listed by Devreese, arXiv:cond-mat/0004497) and was half of it in CuCl (whose measured phonon we took from memory), and holes, edges of d or f bands and compounds of Pb, Bi or Po weren't tested."}, "notes": ["Spin–orbit coupling is left out. Where an edge is made of the levels of In, other than s levels, it can change that carrier's mass severalfold, and the other values change with the mass.", "Masses are in electron masses, at the polar phonons' energy from each band edge, and α is the Fröhlich coupling. The model leaves out short-range forces, which can trap a carrier whatever its α.", "The remaining notes are on the crystal's structure and ground state.", "The gap in r²SCAN is typically 20 to 30% too narrow, by our tests."], "caution": "Some of these results are doubtful; see the notes after them.", "structure": {"cell": {"a": 6.523, "b": 15.802, "c": 4.188}, "sites": [["Ca", "2a", 0, 0, 0], ["Ca", "4g", 0.2711, 0.1953, 0], ["In", "4g", 0.1374, 0.4116, 0], ["P", "4g", 0.2363, 0.8283, 0], ["P", "4g", 0.2528, 0.569, 0]], "relaxed_in": "r²SCAN", "starting_structure": "a calculated one from the Alexandria database"}, "values": {"electron_frohlich_coupling": 0.967, "electron_polaron_binding_meV": 30, "electron_polaron_mass_m_e": 0.48, "hole_frohlich_coupling": 0.73, "hole_polaron_binding_meV": 24, "hole_polaron_mass_m_e": 0.36, "mean_longitudinal_polar_phonon_meV": 31}, "ground_state": {"method": "r²SCAN", "program": "dft", "energy_above_hull_meV_per_atom": 0, "magnetic_order": "none"}, "notes_on_the_results": {"notes": ["ε∞ is 8.88 and ε₀ is 19.4, and 1/ε∞ − 1/ε₀, as a mean over directions, is 0.0601. The longitudinal polar modes that screen most lie between 12 and 43 meV. One mean stands for them only roughly.", "Electrons, at Γ: the conductivity mass is 0.38, and α uses ⟨√m⟩² = 0.52. Summed over the polar modes, α is 0.97, and with a mean phonon of 31 meV the length √(ħ/2mω) is 15.5 Å. The polaron is bound by 29.9 meV, and its mass is 0.48. With the band's anisotropy, the coupling is taken to add to the polaron's mass as α = 1.32 would in a round band. By direction and band, the masses run from about 0.16 to 1.8 or more, so one mass stands for them only roughly.", "Holes, at Γ: the conductivity mass is 0.29, and α uses ⟨√m⟩² = 0.37. Summed over the polar modes, α is 0.73, and with a mean phonon of 33 meV the length √(ħ/2mω) is 17.8 Å. The polaron is bound by 24.0 meV, and its mass is 0.36. With the band's anisotropy, the coupling is taken to add to the polaron's mass as α = 1.09 would in a round band. By direction and band, the masses run from about 0.12 to 0.78 or more, so one mass stands for them only roughly.", "With so narrow a calculated gap, ε∞ and a light band's mass can be far off, and the polarons' values with them.", "The remaining notes are on the crystal's structure and ground state.", "Learned potentials relaxed some other structures of this formula and put them higher, and DFT didn't calculate them, so one may still be lower."]}, "run_times": {"this_property": ["r²SCAN DFPT Γ-point phonons, permittivity and Born charges with their ground state (18 atoms, 48 k-points, 231-point k-mesh for the density and further k-points of its own for the field's response): 3.5 min on 16 vCPUs (AMD EPYC).", "r²SCAN single point with band energies (18 atoms, 24 k-points, bands at 56 k-points): 15 s on 16 vCPUs (AMD EPYC).", "Together these used 59 vCPU-minutes."]}}